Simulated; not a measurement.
{"formula": "Y3Ir2PdIn2Sn", "space_group": "Amm2", "property": "Mössbauer parameters", "of": {"nucleus": "193Ir"}, "method": {"name": "r²SCAN", "program": "dft", "known_error": "These runs use's own PAW data, which differ from the ground state's."}, "notes": ["Spin–orbit coupling is left out, which can move the gradients at and beside Ir, In and Sn. In our tests it moved some heavy elements' by next to nothing, and Bi's in Bi₂Se₃ by over half."], "values": {"sites": {"Ir": {"isomer_shift_mm_per_s": 1.08, "quadrupole_splitting_mm_per_s": 5.64, "Vzz_1e21_V_per_m2": 36.3, "asymmetry": 0.22, "Vzz_axis": "along a"}}}, "structure": {"cell": {"a": 3.872, "b": 13.085, "c": 7.558}, "sites": [["Y", "2a", 0, 0, 0], ["Y", "4d", 0, 0.206, 0.3831], ["Ir", "4e", 0.5, 0.1646, 0.0916], ["Pd", "2a", 0, 0, 0.585], ["In", "4e", 0.5, 0.1303, 0.719], ["Sn", "2b", 0.5, 0, 0.3298]], "relaxed_in": "r²SCAN", "starting_structure": "a calculated one from the Open Quantum Materials Database"}, "ground_state": {"method": "r²SCAN", "program": "dft", "energy_above_hull_meV_per_atom": 8, "magnetic_order": "none"}, "notes_on_the_results": {"notes": ["The parameters are for atoms at rest. Velocities are for the γ ray of 73 keV. The splitting has the sign of eQVzz, for the ground level's tabulated quadrupole moment Q of +751 mb (Stone, IAEA, INDC(NDS)-0833, 2021).", "By Löwdin's projections in the DFT code, Ir's d orbitals hold 8.22 electrons, and dxy + dx²−y² − (dxz + dyz)/2 − dz² is −0.03, with z along the axis of Vzz. These counts move charge from anions to cations, so they compare only between sites with like neighbours, and to about 0.03 electron. A positive imbalance makes Vzz more positive, but uneven p orbitals, which aren't counted, often outweigh it.", "The isomer shift is against Ir metal, from the density at the nucleus by a straight line that is fitted to the measured shifts of 7 sites. So few sites make the known error itself unsure, and five of them are complex ions, which we calculated in salts of our own choice."]}, "run_times": {"this_property": ["r²SCAN single point with electric field gradients (9 atoms, 2,112 k-points): 5.1 min on 4 vCPUs (Intel Xeon).", "r²SCAN single point with electric field gradients on a coarser k-mesh as a check (9 atoms, 1,056 k-points): 1.7 min on 4 vCPUs (Intel Xeon).", "r²SCAN single point (9 atoms, 480 k-points): 46 s on 4 vCPUs (AMD EPYC).", "Together these used 30 vCPU-minutes."]}}